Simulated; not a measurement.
{"series": "The residual resistivity of NiSi2 (fluorite) with P on sites of Si", "what_changes": "their number", "about": "These values are gathered from the members' own records, and the series may have further members that aren't given here. A pair of members is compared in the methods that have both. The methods disagree on it if two put it in opposite orders, each by more than any stated margin, and it's otherwise too close to tell if one is within that margin. Signs are counted likewise. A percentage is null where the mean size is within the margin. Agreement between methods doesn't show that they're right.", "quantities": [{"quantity": "the residual resistivity, in µΩ·cm", "methods_and_checks": ["The Kubo–Greenwood formula on plane-wave DFT in VASP, with our own extrapolation from an added scattering rate η to none, in three random supercells of about 200 sites, with their atoms at rest after relaxations by a learned potential and then PBEsol. The cells' scatter leaves a value unsure by several per cent or more, in all the methods alike, so close members' order is unsure. We didn't calculate whether a crystal would hold so much disorder. We compared about 680 of our results with about 3 defects for each 100 sites, in PBEsol, with the dilute limit by another method and program, which they needn't match exactly. In hosts with ample carriers, about 530 defects with no spin gave a median of 0.99 times that limit, with four fifths between 0.78 and 1.22 times, and all between 0.3 and 2.5. Another 70 weak scatterers, whose limit is under 5 µΩ·cm, gave 0.8 to 2.3 times, and 34 that were run with spin 0.2 to 1.9. In semimetals and other hosts with few carriers, 46 gave 0.1 to 3.3 times. That leaves out the cases that we call unresolved and ten whose guests lay in another place, and no larger amount was compared. The functionals share these errors, so their spread is no bound on them. This method narrowly passed its lab check on crystals. r²SCAN (or PBEsol, for three with moments) was off by a factor of 1.32 on average, where our limit for passing is 1.35, against the measured residual resistivities of 21 crystals with 2 to 26% of vacancies or solutes. It gave 0.6 to 1.3 times the measured value, but 3.5 times for one nitride whose perfect crystal is unstable. It put in the right order all ten pairs that differ only in amount, and whose measured values differ by over 20%. None had interstitials or exchanged atoms, and none was of NiAl, TiN, Ru, Mo, Rh or Ir."], "members": [{"member": "2.9 for each 100 of all its sites, which is 4% of its Si sites", "note": "In r²SCAN and PBEsol a higher range of η moves the value by over 20%.", "r²SCAN": 19.3, "PBEsol": 16.0, "LDA": 14.9}, {"member": "5.8 for each 100 of all its sites, which is 9% of its Si sites", "r²SCAN": 30.2, "PBEsol": 28.1, "LDA": 26.4}, {"member": "12.1 for each 100 of all its sites, which is 18% of its Si sites", "r²SCAN": 45.3, "PBEsol": 45.7, "LDA": 44.7}], "agreement": {"margin": 2.0, "all methods": {"on_each_member's_sign": {"agree": 3, "disagree": 0}, "on_each_pair's_order": {"agree": 3, "disagree": 0}}, "PBEsol against r²SCAN": {"on_each_member's_sign": {"agree": 3, "disagree": 0}, "on_each_pair's_order": {"agree": 3, "disagree": 0}, "mean_difference": -1.67, "mean_absolute_difference_as_percent_of_the_mean_size": 6.1, "mean_absolute_difference_in_changes_between_members_as_percent_of_their_mean_size": 14.2}, "LDA against r²SCAN": {"on_each_member's_sign": {"agree": 3, "disagree": 0}, "on_each_pair's_order": {"agree": 3, "disagree": 0}, "mean_difference": -2.93, "mean_absolute_difference_as_percent_of_the_mean_size": 9.3, "mean_absolute_difference_in_changes_between_members_as_percent_of_their_mean_size": 14.6}}}]}